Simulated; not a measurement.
{"material": "amorphous SiO₂/largely crystalline HfO₂ with an oxide layer of Pm, at 10.9×10¹⁴ cations/cm²", "family": "thinner and thicker dipole layers between amorphous silica and largely crystalline hafnia", "design": {"dopant": "Pm", "codopant": null, "share": 50, "cations": 12}, "added_cations_1e14_per_cm2": {"Pm": 10.88}, "method": "Learned potentials made this structure. NEP89 quenched the two films, and PET-MAD relaxed them, and then, with every mass set to 25 u, melted the middle of the stack at 5000 K, held it at 3200 K for 4.5 ps, cooled it to 1400 K in 9 ps and then to 100 K, and relaxed it. r²SCAN in our DFT code at 500 eV (PAW, Γ point, dipole correction) then relaxed it for up to 12 steps, towards 0.12 eV/Å. Atoms tagged 0 stayed where the potentials put them, and those tagged 2 moved as one body. The undoped stacks' and crystalline oxides' values were calculated beforehand in our DFT code, with the same PAW files. A threshold shift is the vacuum step of a blank, which is the same stack with a layer of HfO₂, less this stack's. The learned potential is poor for open 4f shells, so it melted La in place of Pm, and only the DFT relaxation tells the two apart. There Pm is trivalent, with its 4f electrons held in the core, so their levels are left out of the gap. The blank's layer has as many cations as this one. What HSE06 adds to the blank is taken from a blank with eight. No cell was tested for whether bonds still join the silica to the hafnia.", "check_against_measurements": "At this dose the method failed its check. With La, Al and Y, mean shifts from the blank were 0.37 V off, where predicting no shift gives 0.29, though the three came out in the measured order. From the stack with no layer, which wasn't the check's zero, they were 0.20 V off. The measured values were interpolated or scaled from other doses, and the other elements and quantities are unchecked at this one. No measured shift was compared for Pm.", "limits": "There is no silicon channel, gate metal or fixed charge, and the layer was put at the interface by hand. The potentials have no explicit long-range electrostatics. PET-MAD's energies favour large dipoles more than r²SCAN's do, so it probably exaggerates differences between layers. The slab's free faces can set its gap. The melt's height is fixed by an assumed volume for each oxide, which the added thickness mostly repeats.", "note": "This is one small glass. Its step scatters from glass to glass by 0.6 to 1.2 V, depending on the layer, so only the mean of many is a prediction. A state's shares are as our DFT code divides it among the atoms, and another division would give other shares.", "caution": "Some of these results are doubtful; see the notes after them.", "zero_of_the_shifts": "The blank only adds HfO₂ to HfO₂, which should shift nothing, yet its vacuum step lies 0.41 ± 0.05 V from that of the stack with no layer, for an unknown cause. So the zero of these shifts is unsure by about that much, and those from the blank were mostly more negative than the measured ones.", "threshold_shift_of_all_cells_V": {"mean": -0.833, "standard_error": 0.078, "cells": 128, "mean_from_the_stack_with_no_layer": -0.423}, "r2SCAN": {"vacuum_step_hafnia_less_silica_eV": -0.066, "slab_gap_eV": 3.817, "highest_filled_state_shares": {"O": 0.95, "Si": 0.0, "Hf": 0.03, "Pm": 0.02}, "lowest_empty_state_shares": {"O": 0.5, "Si": 0.05, "Hf": 0.25, "Pm": 0.2}, "threshold_shift_V": -1.607, "largest_force_left_eV_per_angstrom": 0.083, "dopants": {"Pm": {"effective_coordination_number": 5.51, "oxygen_bond_angstrom": 2.379, "share_of_its_oxygens_on_Si": 0.41, "share_of_its_oxygens_on_Hf": 0.51}}, "Si_O_Si_bridges": 41, "oxygens_on_one_Si": 14, "O_O_bonds": 0}, "structure_from_the_learned_potentials": {"cell_angstrom": [10.5, 10.5, 31.0], "elements": "O O O O O Si Si O Si Si Si Si O O O O O O Si O O O Si O Si Si O Si Si O O O O O O Si O O O O Si O O O O Si Si Si O O O Si Si Si O O O O O O O Si O O O Si O O Si Si O O Hf O O O Hf Hf O O O O Hf O O Hf O O Hf O Hf O O O Hf O O O O O Hf Hf O O O O O O O Hf O O O O O O O Hf Hf Hf Hf O O O O O Hf O O Hf Hf O O Hf Hf O O Hf Hf O Hf Hf O O O O O O O Pm Pm Pm O Pm O Pm Pm Pm Pm Pm O O Pm O O Pm O O O Pm O O O O", "tags": "000111011101001011000011101100111010001100010100101011000010011110001111122112112121112111222211122221122222211211121122211122222212112112111221111111111111111111111111111111", "positions_angstrom": [[0.65, 7.372, 8.702], [7.923, 1.244, 8.931], [8.606, 9.774, 5.917], [1.732, 3.347, 13.029], [1.131, 9.148, 13.988], [7.29, 7.276, 10.009], [7.054, 9.508, 6.36], [6.019, 8.284, 10.257], [8.038, 2.863, 9.318], [6.117, 4.669, 10.989], [3.577, 5.791, 7.292], [1.762, 7.82, 14.681], [9.646, 9.429, 8.225], [1.666, 3.479, 5.365], [9.501, 7.378, 13.311], [0.365, 2.667, 7.464], [10.307, 1.575, 12.643], [6.694, 2.93, 14.767], [6.63, 6.561, 7.095], [2.725, 1.775, 6.987], [2.504, 6.864, 6.693], [7.392, 6.573, 8.54], [2.58, 2.433, 11.903], [2.032, 0.913, 11.444], [7.196, 4.093, 13.763], [6.426, 0.661, 8.668], [5.584, 0.368, 10.022], [9.059, 2.343, 12.043], [10.016, 9.482, 6.657], [9.395, 3.806, 5.593], [9.178, 3.007, 10.496], [7.93, 1.186, 11.985], [4.926, 9.657, 12.3], [0.58, 0.2, 6.474], [7.018, 5.563, 14.377], [1.262, 1.297, 7.477], [8.175, 3.65, 7.906], [7.003, 2.709, 5.666], [6.667, 3.509, 9.982], [4.615, 5.17, 10.667], [0.353, 3.848, 6.317], [1.536, 0.612, 8.905], [5.041, 6.431, 7.384], [3.368, 9.471, 10.155], [3.737, 4.37, 6.547], [0.312, 5.614, 16.247], [5.783, 1.675, 5.976], [3.136, 2.977, 5.982], [8.642, 3.698, 12.995], [4.432, 2.27, 5.249], [3.2, 8.353, 15.258], [7.929, 3.869, 6.319], [3.018, 4.967, 10.277], [1.963, 10.317, 10.236], [6.676, 9.743, 7.933], [6.801, 7.912, 6.19], [5.627, 1.62, 7.61], [6.175, 0.134, 5.534], [1.916, 5.752, 11.1], [0.434, 5.36, 6.934], [0.163, 8.031, 6.24], [10.177, 8.472, 9.408], [0.634, 9.298, 10.495], [6.115, 4.007, 12.482], [2.15, 6.563, 13.766], [0.928, 6.899, 7.146], [2.892, 5.455, 8.724], [7.207, 5.324, 6.208], [4.953, 9.5, 10.717], [1.906, 3.473, 14.706], [2.775, 3.338, 10.576], [1.646, 2.063, 15.459], [1.729, 0.048, 21.544], [1.637, 0.16, 23.738], [10.382, 8.265, 25.749], [6.848, 6.643, 22.145], [5.207, 5.552, 21.568], [3.385, 1.577, 24.222], [4.701, 5.208, 17.058], [10.473, 6.557, 22.065], [6.886, 0.207, 25.693], [1.551, 9.008, 20.243], [10.383, 6.825, 24.225], [6.37, 4.392, 20.45], [3.348, 0.817, 17.144], [8.552, 0.451, 21.492], [5.133, 7.94, 23.935], [6.492, 10.309, 17.607], [1.717, 5.447, 21.682], [3.411, 6.754, 22.039], [5.134, 9.413, 25.324], [8.645, 5.411, 23.739], [3.384, 0.208, 25.695], [8.631, 7.937, 23.937], [3.359, 8.001, 20.257], [6.799, 1.491, 22.051], [4.955, 9.226, 19.65], [6.88, 8.266, 25.751], [5.134, 2.691, 23.932], [6.885, 5.456, 25.694], [5.134, 4.163, 25.322], [3.148, 5.592, 18.312], [3.017, 7.691, 18.135], [10.387, 5.456, 25.699], [3.384, 5.458, 25.697], [3.385, 8.267, 25.749], [8.645, 0.16, 23.739], [1.636, 5.41, 23.74], [10.386, 0.205, 25.697], [1.474, 1.239, 17.702], [10.451, 0.878, 22.03], [8.634, 2.688, 23.936], [1.816, 1.215, 19.764], [9.133, 8.913, 20.59], [1.276, 3.694, 20.878], [1.633, 7.938, 23.938], [8.731, 2.623, 20.719], [3.144, 2.707, 20.432], [3.382, 6.828, 24.224], [6.882, 6.827, 24.225], [1.634, 9.413, 25.324], [3.192, 3.504, 18.582], [7.979, 0.625, 19.526], [3.637, 4.239, 21.61], [5.139, 0.164, 23.738], [10.386, 3.016, 25.746], [8.634, 9.412, 25.324], [6.882, 3.017, 25.748], [1.637, 2.688, 23.935], [1.636, 4.162, 25.324], [8.615, 7.055, 21.184], [3.386, 3.016, 25.748], [7.106, 7.286, 19.651], [6.864, 2.518, 20.008], [6.883, 1.578, 24.223], [0.537, 10.109, 17.366], [4.969, 1.624, 20.122], [8.637, 4.162, 25.323], [5.134, 0.074, 21.543], [8.621, 8.744, 17.747], [7.145, 9.24, 19.272], [10.385, 1.575, 24.222], [5.135, 5.413, 23.738], [3.25, 1.4, 22.065], [0.694, 7.206, 15.833], [3.496, 9.405, 21.788], [4.94, 0.585, 15.109], [0.678, 4.583, 15.004], [4.564, 6.242, 19.723], [4.612, 6.142, 14.879], [4.561, 9.264, 17.081], [8.634, 0.517, 16.925], [9.273, 5.98, 19.656], [10.079, 3.818, 19.34], [8.821, 7.959, 10.242], [2.849, 0.269, 14.331], [5.977, 1.147, 13.148], [8.232, 7.582, 15.377], [6.793, 5.643, 18.203], [0.227, 8.033, 18.576], [1.25, 5.286, 17.507], [10.257, 2.267, 17.656], [4.906, 2.567, 16.678], [8.452, 9.892, 14.792], [3.832, 1.969, 12.789], [9.609, 9.78, 12.849], [9.26, 5.696, 16.637], [7.106, 5.99, 11.005], [6.859, 9.584, 21.383], [0.263, 5.645, 12.605], [1.902, 6.314, 19.909], [6.03, 7.414, 16.23], [3.373, 4.014, 15.098], [6.856, 3.11, 18.084]]}, "structure_after_r2SCAN": {"cell_angstrom": [10.5, 10.5, 31.0], "elements": "O O O O O Si Si O Si Si Si Si O O O O O O Si O O O Si O Si Si O Si Si O O O O O O Si O O O O Si O O O O Si Si Si O O O Si Si Si O O O O O O O Si O O O Si O O Si Si O O Hf O O O Hf Hf O O O O Hf O O Hf O O Hf O Hf O O O Hf O O O O O Hf Hf O O O O O O O Hf O O O O O O O Hf Hf Hf Hf O O O O O Hf O O Hf Hf O O Hf Hf O O Hf Hf O Hf Hf O O O O O O O Pm Pm Pm O Pm O Pm Pm Pm Pm Pm O O Pm O O Pm O O O Pm O O O O", "tags": "000111011101001011000011101100111010001100010100101011000010011110001111122112112121112111222211122221122222211211121122211122222212112112111221111111111111111111111111111111", "positions_angstrom": [[0.65, 7.372, 8.702], [7.923, 1.244, 8.931], [8.606, 9.774, 5.917], [1.906, 3.345, 12.861], [1.468, 9.122, 13.866], [7.302, 7.285, 10.007], [7.054, 9.508, 6.36], [6.029, 8.287, 10.258], [8.068, 2.852, 9.307], [6.143, 4.661, 10.942], [3.577, 5.791, 7.292], [2.103, 7.764, 14.51], [9.646, 9.429, 8.225], [1.666, 3.479, 5.365], [9.748, 7.373, 13.198], [0.365, 2.667, 7.464], [10.504, 1.542, 12.502], [6.868, 2.841, 14.569], [6.63, 6.561, 7.095], [2.725, 1.775, 6.987], [2.504, 6.864, 6.693], [7.392, 6.573, 8.54], [2.709, 2.366, 11.793], [2.188, 0.826, 11.399], [7.38, 4.044, 13.628], [6.426, 0.661, 8.668], [5.591, 0.376, 10.024], [9.219, 2.266, 11.951], [10.016, 9.482, 6.657], [9.395, 3.806, 5.593], [9.255, 2.967, 10.413], [8.104, 1.097, 11.934], [4.892, 9.715, 12.261], [0.58, 0.2, 6.474], [7.24, 5.515, 14.235], [1.262, 1.297, 7.477], [8.175, 3.65, 7.906], [7.003, 2.709, 5.666], [6.688, 3.501, 9.938], [4.629, 5.137, 10.656], [0.353, 3.848, 6.317], [1.536, 0.612, 8.905], [5.041, 6.431, 7.384], [3.399, 9.4, 10.048], [3.737, 4.37, 6.547], [0.588, 5.539, 16.062], [5.783, 1.675, 5.976], [3.136, 2.977, 5.982], [8.819, 3.651, 12.877], [4.432, 2.27, 5.249], [3.591, 8.269, 14.993], [7.929, 3.869, 6.319], [3.042, 4.884, 10.24], [2.012, 10.267, 10.19], [6.676, 9.743, 7.933], [6.801, 7.912, 6.19], [5.627, 1.62, 7.61], [6.175, 0.134, 5.534], [1.885, 5.616, 11.016], [0.434, 5.36, 6.934], [0.163, 8.031, 6.24], [10.177, 8.467, 9.41], [0.668, 9.281, 10.474], [6.224, 3.964, 12.409], [2.401, 6.491, 13.588], [0.928, 6.899, 7.146], [2.892, 5.455, 8.724], [7.207, 5.324, 6.208], [4.948, 9.491, 10.689], [2.173, 3.398, 14.516], [2.89, 3.233, 10.431], [1.956, 1.933, 15.167], [2.22, -0.139, 21.122], [2.137, -0.031, 23.298], [10.881, 8.074, 25.308], [7.328, 6.442, 21.714], [5.696, 5.355, 21.132], [3.884, 1.386, 23.782], [5.171, 5.008, 16.705], [10.971, 6.376, 21.642], [7.385, 0.016, 25.253], [2.044, 8.842, 19.808], [10.882, 6.634, 23.785], [6.882, 4.208, 20.008], [3.668, 0.61, 16.676], [9.052, 0.266, 21.041], [5.632, 7.749, 23.495], [6.942, 10.134, 17.212], [2.209, 5.283, 21.257], [3.917, 6.575, 21.606], [5.633, 9.222, 24.883], [9.144, 5.22, 23.299], [3.883, 0.016, 25.255], [9.13, 7.746, 23.497], [3.832, 7.822, 19.826], [7.28, 1.294, 21.603], [5.408, 9.033, 19.183], [7.379, 8.075, 25.311], [5.633, 2.5, 23.491], [7.385, 5.265, 25.254], [5.634, 3.972, 24.882], [3.55, 5.416, 17.918], [3.521, 7.473, 17.679], [10.886, 5.265, 25.258], [3.884, 5.267, 25.256], [3.884, 8.076, 25.309], [9.144, -0.031, 23.299], [2.136, 5.219, 23.299], [10.886, 0.014, 25.256], [1.849, 1.105, 17.36], [10.941, 0.689, 21.593], [9.134, 2.498, 23.496], [2.301, 1.046, 19.378], [9.65, 8.703, 20.154], [1.769, 3.549, 20.41], [2.133, 7.747, 23.498], [9.198, 2.406, 20.275], [3.628, 2.528, 20.011], [3.882, 6.637, 23.784], [7.381, 6.636, 23.785], [2.134, 9.222, 24.884], [3.658, 3.294, 18.14], [8.462, 0.407, 19.081], [4.125, 4.048, 21.192], [5.638, -0.027, 23.298], [10.885, 2.825, 25.306], [9.134, 9.22, 24.884], [7.382, 2.826, 25.308], [2.136, 2.497, 23.494], [2.136, 3.971, 24.883], [9.092, 6.856, 20.757], [3.886, 2.825, 25.308], [7.586, 7.068, 19.226], [7.324, 2.317, 19.565], [7.383, 1.388, 23.783], [0.885, 9.977, 17.116], [5.442, 1.437, 19.683], [9.137, 3.971, 24.883], [5.623, -0.114, 21.117], [9.069, 8.56, 17.359], [7.574, 9.018, 18.83], [10.885, 1.384, 23.782], [5.635, 5.222, 23.297], [3.748, 1.213, 21.631], [1.055, 7.127, 15.694], [3.992, 9.217, 21.354], [5.358, 0.482, 14.834], [0.914, 4.487, 14.83], [5.027, 6.008, 19.286], [4.942, 6.089, 14.724], [4.988, 9.175, 16.75], [9.1, 0.357, 16.701], [9.789, 5.792, 19.254], [10.533, 3.667, 19.019], [8.822, 7.966, 10.219], [3.238, 0.153, 14.176], [6.104, 1.211, 12.911], [8.519, 7.568, 15.228], [7.161, 5.403, 17.833], [0.637, 7.907, 18.26], [1.533, 5.128, 17.293], [10.645, 2.157, 17.353], [5.267, 2.441, 16.358], [8.84, 9.802, 14.676], [3.977, 1.945, 12.68], [9.969, 9.732, 12.841], [9.516, 5.657, 16.351], [7.105, 5.993, 10.984], [7.34, 9.39, 20.936], [0.473, 5.572, 12.665], [2.385, 6.193, 19.51], [6.346, 7.369, 15.999], [3.608, 3.992, 14.938], [7.228, 2.929, 17.655]]}, "notes_on_the_results": {"known_limit": "Where our DFT code holds a lanthanide's 4f shell in the core, it uses pslibrary's PAW files with an added f projector. That projector was set by agreement with VASP, so a repeat in VASP isn't wholly independent. "}, "run_times": ["melt and quench of 2 cells with the learned potential PET-MAD, 64 runs (174 atoms): 4,081 to 6,000 s each on 4 vCPUs (AMD EPYC).", "r²SCAN relaxation in our DFT code, 128 runs (174 atoms): 169 to 997 s each on 16 vCPUs (AMD EPYC, Intel Xeon).", "HSE06 single point in our DFT code, 4 runs (174 atoms): 548 to 1,548 s each on 16 vCPUs (AMD EPYC, Intel Xeon)."]}